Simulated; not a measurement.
{"formula": "Sr2GaSiP", "space_group": "P2_1/m", "property": "refractive index and optical absorption", "method": {"name": "r²SCAN+rVV10 by independent particles, moved to HSE06's gap, without excitons, local fields, phonons or spin–orbit coupling", "program": "dft", "known_error": "In our tests on 54 crystals with direct gaps over 1.2 eV, it missed the refractive index measured below the gap by 3% on average, while Abbe numbers were about a quarter too high, and absorption near the edge was often only half the measured."}, "caution": "The crystal's structure or ground state is in some doubt; see the notes after the results.", "structure": {"cell": {"a": 7.446, "b": 4.199, "c": 9.317, "beta": 107.5}, "sites": [["Sr", "2e", 0.1842, 0.25, 0.4029], ["Sr", "2e", 0.231, 0.25, 0.964], ["Ga", "2e", 0.5024, 0.25, 0.7344], ["Si", "2e", 0.68, 0.25, 0.3004], ["P", "2e", 0.823, 0.25, 0.8232]], "relaxed_in": "r²SCAN+rVV10", "starting_structure": "a calculated one from the Alexandria database"}, "values": {"refractive_index_at_long_wavelengths": 3.52, "electronic_permittivity": 12.4, "refractive_index_at_589_nm": 3.35, "refractive_index_at_589_nm_by_polarisation": {"along b": 3.2, "nearly perpendicular to the ab plane": 3.12, "at 6° from a": 3.87}, "birefringence_at_long_wavelengths": 0.952, "birefringence_at_589_nm": 0.745, "abbe_number": null, "onset_of_direct_absorption_at_1_per_μm_eV": 1.13, "onset_above_band_gap_eV": 0.69, "onset_of_direct_absorption_at_10_per_μm_eV": 1.25, "direct_absorption_at_589_nm_per_μm": 35, "efficiency_of_an_ideal_solar_cell_0.5_μm_thick_by_direct_absorption_percent": 7.2}, "ground_state": {"method": "r²SCAN+rVV10", "program": "dft", "energy_above_hull_meV_per_atom": 102, "magnetic_order": "none"}, "notes_on_the_results": {"notes": ["Every transition is moved up by 0.32 eV, which makes the least direct gap 0.96 eV, as in HSE06. The band gap in HSE06 is 0.44 eV, and without phonons nothing is absorbed between the two.", "The transition across r²SCAN+rVV10's least direct gap, at Γ, is forbidden or nearly so: its Kane energy 2|p|²/m is under 0.01 eV. The first transition at that point whose mean Kane energy is 1 eV or more lies 0.83 eV higher.", "Some polarisation reaches 1 per μm at 1.12 eV, and at 1.23 eV all of them do, a spread of 0.12 eV. The first polarisation lies along b and the last at 29° from a, 90° apart.", "Up to 8 eV, the mean ε₂, smoothed by 0.1 eV, has peaks of 12 at 1.6 eV and 11 at 2.8 eV.", "Light of 589 nm lies above the direct gap, so the index there is the real part of a complex one, which we haven't tested and which can change fast with the wavelength. The mean index doesn't rise from 656 nm to 486, where it is 3.42 and 3.26, so it has no Abbe number.", "Sunlight (AM1.5G) offers 66.8 mA/cm² above the band gap of 0.44 eV, of which a film 500 nm thick on a mirror, with no reflection at its front, absorbs 43.9 by direct transitions. With only the radiative loss of a perfect absorber with that gap, a film's efficiency would be 7.2%. With so indirect a gap a real film also absorbs with a phonon's help, as silicon does, and could be far more efficient.", "The onsets share the error of HSE06's gap. In our tests on 27 semiconductors to which it gave under 1 eV, HSE06 missed the measured gap by 0.2 eV on average.", "The remaining notes are on the crystal's structure and ground state.", "In r²SCAN+rVV10, a gap as narrow as this crystal's is often half the real one, or less."]}, "run_times": {"this_property": ["HSE06 single point with band energies, 4 runs (10 atoms, 70 k-points): from 24 s (bands at 7 k-points) to 26 s (bands at 14 k-points) on 16 vCPUs (AMD EPYC), summing to 1.7 min.", "r²SCAN+rVV10 single point with independent-particle optics (10 atoms, 120 k-points, 60-point k-mesh for the optics, 112 bands, k·p interpolation between the k-points): 69 s on 4 vCPUs (AMD EPYC).", "r²SCAN+rVV10 single point with independent-particle optics (10 atoms, 120 k-points, 1 k-point for the optics, 36 empty bands): 38 s on 4 vCPUs (AMD EPYC).", "Together these used 34 vCPU-minutes."]}}